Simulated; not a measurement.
{"formula": "Ca2AgBiS4", "space_group": "Fmm2", "property": "point defect", "of": {"defect": "Pb on Bi's site"}, "method": {"name": "r²SCAN supercell at one k-point, searched from several starting structures in PBEsol, corrected for its size, and set against HSE06's band edges", "program": "VASP 6.6.1, with our DFT code for the band edges and the permittivity, and pydefect 0.10.1 for the correction", "known_error": "Twenty-four acceptors' levels were 0.26 eV from measured ones on average, and mostly too deep; formation energies were 0.5 eV off for Schottky and Frenkel pairs, nearly all in halides, and a like calculation of neutral oxygen vacancies was 0.8 eV off."}, "notes": ["Charges from +1 to −1 were calculated, in a supercell of 48 atoms whose images lie 10.6 Å apart. There, at one mean-value k-point, away from Γ, VASP relaxed nine defect structures with PBEsol, and then, with r²SCAN, the best at each charge that the defect held. A relaxation stops, often at its first step in the second functional, once it is predicted to gain under 4 meV more in the first or 8 meV in the second, and that gain is counted. One that runs out of steps may have up to 50 meV left. The size correction (after Kumagai and Oba) uses a static permittivity of 26 to 71 by axis.", "The band edges are HSE06's, by our DFT code, 1.3 eV apart. Aligned by the mean electrostatic potential, HSE06's valence-band top lies 0.35 eV below r²SCAN's, and its conduction-band bottom 0.05 eV above r²SCAN's, whose gap is 0.91 eV with the supercell's settings. These values leave out spin–orbit coupling, which narrows the ground state's gap by 0.68 eV. Unless it is said below, a deep level stays put while those edges move, so its depth changes by that edge's shift.", "Only the nearest neighbours are listed, so longer bonds may be left out.", "The remaining notes are on the crystal's structure and ground state.", "The ground state's two gaps alone don't show whether spin–orbit coupling has inverted the bands.", "r²SCAN puts Cu's and Ag's filled d levels too high, so such a compound's gap is typically 0.6 to 1.1 eV too narrow, and can close.", "With spin–orbit coupling a gap in r²SCAN is usually too narrow, unless the bands are inverted, so it needn't be nearer the real one than the gap without."], "caution": "Some of these results are doubtful; see the notes after them.", "structure": {"cell": {"a": 8.003, "b": 11.466, "c": 8.03}, "sites": [["Ag", "4a", 0, 0, 0], ["Ca", "8b", 0.25, 0.25, 0.2178], ["Bi", "4a", 0, 0, 0.4846], ["S", "8c", 0, 0.2459, 0.4687], ["S", "8d", 0.2394, 0, 0.7117]], "relaxed_in": "r²SCAN", "starting_structure": "a calculated one from the Alexandria database"}, "values": {"stable_charges": null, "transition_levels": null, "formation_energy_with_fermi_level_at_valence_band_top_eV": null, "formation_energy_with_fermi_level_in_mid_gap_eV": null}, "ground_state": {"method": "r²SCAN", "program": "our DFT code", "energy_above_hull_meV_per_atom": 13, "magnetic_order": "none"}, "notes_on_the_results": {"notes": ["The defect's levels aren't settled, since at a charge of 0 the whole cell rearranged. Started from the same rearrangement, the perfect supercell gains nothing that matters in PBEsol, so the rearrangement is the defect's own, and reaches too far for this cell.", "The study goes on without counting those runs of the defect, so none of the numbers below is settled. As the Fermi level rises through the gap, the defect's charge goes from 0 to −1. (0/−1) lies 0.39 eV above the valence-band top and 0.92 eV below the conduction-band bottom: its hole traps itself on a single Ag (one with 4 S neighbours). That comes from the closed shell's own orbital, counted from the band edge, which avoids the self-interaction that spreads such a carrier. This level moves with that edge, so HSE06's shift is no part of its depth. In our tests a carrier that spreads this far over its neighbours came out 0.2 to 0.3 eV too deep in a cell of the usual size.", "At a charge of −1, it has 6 S at 2.76 to 3.06 Å, where Bi had 6 S at 2.65 to 3.02 Å. At a charge of 0 the defect has the trapped hole. 36% of its orbital is on one Ag, with 44% in all on four S nearby. The Ag's 4 bonds to S, of 2.61 to 2.95 Å, change by between −0.14 and +0.39 Å. The Ag moves 0.42 Å relative to those neighbours.", "Formation energy, not settled: −0.10 eV with the Fermi level in mid-gap (0.17 eV at the valence-band top and −0.75 eV at the conduction-band bottom), under the conditions of growth that favour the defect most, with chemical potentials, counted from the elements at 0 K, of −1.30 eV for Pb and −1.04 eV for Bi, in equilibrium with solid AgBiS₂ from our own calculations, solid AgS₂ (structure by analogy), solid Ag₂S from the Materials Project and solid PbS from the Materials Project. Where the energy is below zero, the defect would form until it had moved the Fermi level. These energies put the crystal 13 meV per atom above its competing phases of other formulas, which is within the functional's error, so it is taken as level with them, which narrows the chemical potentials' range or fixes them.", "At a charge of 0 the defect can capture an electron from the conduction-band bottom, which frees 0.92 eV. Its luminescence isn't settled, since its levels aren't, so these numbers are only for information. The atoms then move, by 9.3 amu^½ Å in mass-weighted distance, and give 0.39 eV to phonons, so the emission peaks at 0.53 eV. Of that relaxation, 0.17 eV is the correction for the cell's size, mostly for the ions' polarisation beyond it. The motion and its forces are only those within the cell. By the forces that set off that motion, the phonons' mean energy is 23 meV, and so the Huang–Rhys factor is 17. That makes the band 0.22 eV wide at half its height in the cold, and 0.34 eV at 300 K. The two states' parabolas cross 0.18 eV up, which is the classical barrier to capture without light. Any error in HSE06's gap passes into these energies.", "At a charge of 0 at least one starting structure didn't settle, or rearranged the whole cell, and is left out. Spin–orbit coupling is left out, and could move a level in the 6p shell of Pb by half an eV or more, though hardly one in its 6s shell.", "These further numbers aren't settled. A state at a charge of 0 isn't counted, since the whole cell rearranged, and some of the charge is in a band. If it is counted, then by r²SCAN's own states, at +1, 0 and −1, without the trapped one, (0/−1) lies 0.01 eV above the valence-band top. A carrier in a wide orbital is counted from its band edge there, and moves with it from r²SCAN to HSE06. The energy of so spread a hole depends on the cell. At its one k-point, the perfect crystal's highest filled level lies 0.30 eV below the valence-band top."]}, "run_times": {"this_property": ["Our DFT code, r²SCAN single point (8 atoms, 4×4×4 k-mesh): 14 s on 4 vCPUs (AMD EPYC).", "Our DFT code, HSE06 single point with band energies (8 atoms, 75 k-points, bands at 7 k-points): 79 s on 16 vCPUs (AMD EPYC).", "Our DFT code, HSE06 single point (8 atoms, 75 k-points): 37 s on 16 vCPUs (AMD EPYC).", "Our DFT code, r²SCAN single point with band energies (8 atoms, 5×5×5 k-mesh, bands at 4 k-points): 10 s on 4 vCPUs (AMD EPYC).", "Our DFT code, r²SCAN DFPT Γ-point phonons, permittivity and Born charges with their ground state (8 atoms, 128 k-points, 9×9×9 k-mesh for the density and further k-points of its own for the field's response): 2.1 min on 16 vCPUs (AMD EPYC).", "Our DFT code, r²SCAN DFPT Γ-point phonons with their ground state (8 atoms, 432 k-points): 50 s on 16 vCPUs (AMD EPYC).", "pydefect, finite-size charge corrections, 17 runs: 2 to 4 s each on 4 vCPUs (AMD EPYC), summing to 48 s.", "Its runs, timed or not, include those on the perfect crystal, and any on an element, but not those behind its hull of competing phases."]}}